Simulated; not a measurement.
{"material": "amorphous Si₅₆B₃₂Mg₁₂ oxide", "nominal_atomic_percent": {"B": 11.76, "Mg": 4.41, "O": 63.24, "Si": 20.59}, "how_its_cells_were_made": "The learned potential PET-MAD-S 1.6 cooled 6 melts of about 102 atoms (starting temperature 4100 to 4400 K) at 110 to 120 K/ps, with its pressure corrected to DFT's, to 45% of their starting temperature, and then to 300 K in a few ps. VASP, in r²SCAN+rVV10 without spin, then relaxed each glass's atoms and volume at 0 K. Springs kept the hot anions from pairing. So fast a quench leaves more disorder than a real glass has, and the composition may really crystallise or unmix.", "caution": "Some of these results are doubtful; see the notes after them.", "cell": "Number 2 of 6. One cell's values scatter about the glass's.", "atoms_in_the_cell": {"B": 12, "Mg": 5, "O": 65, "Si": 21}, "structure": {"method": "A learned potential's quench, last relaxed in r²SCAN+rVV10 by our DFT code.", "cubic_cell_side_angstrom": 11.254, "positions_angstrom": {"B": [[8.94, 4.84, 5.26], [7.96, 3.35, 9.37], [6.54, 9.73, 8.53], [4.15, 7.48, 4.78], [3.05, 0.79, 4.79], [7.77, 7.64, 8.44], [9.16, 0.47, 11.11], [8.87, 10.59, 6.27], [4.1, 9.89, 5.07], [0.77, 3.21, 0.64], [0.62, 1.2, 3.91], [0.44, 2.48, 5.92]], "Mg": [[6.52, 3.46, 3.86], [9.03, 1.92, 4.39], [9.22, 7.68, 6.32], [9.44, 10.04, 9.4], [8.77, 9.67, 4.14]], "O": [[4.25, 3.53, 10.49], [1.17, 3.58, 6.11], [1.38, 9.39, 3.71], [3.92, 6.49, 3.9], [1.45, 7.29, 0.48], [10.3, 7.69, 8.01], [8.43, 6.87, 9.58], [2.0, 5.78, 7.2], [10.77, 3.74, 0.71], [0.63, 10.5, 5.92], [5.58, 7.16, 2.03], [6.24, 6.56, 10.86], [3.81, 3.9, 6.48], [2.33, 3.63, 8.6], [11.12, 2.15, 4.63], [3.95, 7.19, 6.1], [2.07, 0.87, 10.55], [2.83, 8.2, 8.12], [8.62, 5.23, 0.27], [6.33, 9.11, 0.4], [8.99, 0.21, 5.22], [6.68, 11.07, 8.4], [1.95, 1.19, 4.04], [8.42, 10.49, 11.21], [9.7, 10.79, 7.44], [8.7, 1.54, 0.59], [4.02, 7.88, 0.01], [6.64, 0.21, 1.58], [3.32, 1.46, 5.92], [10.33, 8.63, 4.84], [7.49, 2.18, 8.9], [6.27, 2.7, 0.83], [5.7, 2.47, 5.21], [1.56, 9.55, 10.51], [1.14, 2.14, 1.41], [0.08, 9.42, 1.44], [9.29, 3.47, 9.71], [3.81, 1.7, 1.07], [0.11, 1.63, 6.93], [7.55, 7.04, 7.34], [1.67, 3.75, 11.06], [5.49, 4.64, 2.85], [9.49, 5.93, 5.47], [5.38, 1.18, 10.21], [7.69, 8.99, 8.84], [2.92, 5.77, 10.11], [3.77, 10.99, 4.32], [10.51, 8.27, 10.51], [2.15, 10.99, 1.7], [3.43, 5.76, 1.45], [5.39, 9.02, 8.42], [11.2, 0.27, 3.14], [7.13, 4.45, 9.53], [0.8, 10.91, 8.49], [1.43, 7.95, 5.88], [3.94, 9.96, 6.43], [8.2, 9.44, 6.09], [7.77, 2.22, 2.95], [4.47, 8.76, 4.39], [8.12, 9.43, 2.42], [8.41, 3.72, 5.01], [3.37, 10.62, 8.9], [5.11, 1.93, 7.73], [10.15, 0.41, 10.25], [10.72, 5.65, 9.99]], "Si": [[6.12, 1.3, 8.78], [0.0, 0.03, 7.17], [10.16, 7.06, 9.44], [4.92, 2.29, 0.04], [9.91, 4.48, 10.82], [2.83, 4.16, 10.04], [7.39, 10.07, 1.18], [0.58, 9.06, 5.09], [7.51, 5.72, 10.45], [2.94, 6.68, 0.21], [1.94, 10.83, 9.62], [2.35, 4.21, 7.08], [0.91, 10.33, 2.49], [2.52, 7.25, 6.83], [0.61, 8.62, 0.14], [7.36, 1.67, 1.51], [2.32, 1.12, 0.88], [4.65, 5.92, 2.57], [5.55, 7.73, 0.54], [4.58, 2.46, 6.29], [3.89, 9.42, 7.94]]}}, "density": {"method": "The volume that VASP's r²SCAN+rVV10 gave after the learned potential's quench.", "known_error": "It was 4% from the measured density (root mean square) in 45 oxide glasses and dense films.", "g_per_cm3": 2.19}, "thermal_conductivity": {"method": "Calculated by the harmonic theory of Allen and Feldman, in r²SCAN+rVV10 without spin, by our plane-wave PAW DFT code. That relaxed the cell's atoms again at its volume, to 0.003 eV/Å, and found its force constants by perturbation theory, at 500 eV and Γ. They were interpolated to 4×4×4 wavevectors, with the long-ranged forces of the Born charges. A mode's diffusivity sums its couplings to the others by the heat flux, and we gave that sum's delta function a Gaussian's standard deviation of 1.5 meV, which is four spacings of the lower half of the modes. The modes have Bose–Einstein statistics, and the structure is frozen at every temperature. Anharmonicity, the long free paths of sound waves, any electrons' heat and a film's interfaces are left out.", "known_error": "It usually reads low, and it failed its check on films. For about 55 bulk oxide glasses at room temperature, it gave a median 0.8 of the measured value, and 0.65 to 1.1 for eight in ten. About a quarter of those were measured as diffusivities, which we multiplied by our own heat capacities. For 19 oxide and nitride films the median was 0.8 too, but that range was 0.5 to 1.6, and it predicted the changes between one laboratory's films no better than assuming none. In–Zn and In–Ga–Zn oxides read 0.45 to 0.75, and no oxide of Hf or Zr could be checked. Other temperatures are nearly unchecked, and the cold values can be much lower still, as Si₃N₄'s was at 100 K.", "at_300_k_w_per_m_k": 0.783, "along_x_y_and_z_at_300_k_w_per_m_k": [0.648, 0.898, 0.804], "by_temperature_w_per_m_k": {"100 K": 0.402, "150 K": 0.549, "200 K": 0.652, "250 K": 0.727, "300 K": 0.783, "400 K": 0.861, "500 K": 0.911, "600 K": 0.945}}, "dielectric_response": {"method": "Perturbation theory in r²SCAN+rVV10 by our DFT code, on a shifted 2×2×2 mesh, with the ions' part from the harmonic modes at Γ. One soft mode can dominate that part in a cell.", "known_error": "These weren't themselves checked against measurements. In 356 oxide cells both constants were a median 2% above those of a method in VASP, whose static constant erred by about 25% against measured oxides. That one was 1.6 to 1.8 times too high for five of nine films with much La or Zr, and only 0.4 to 0.6 of the four highest measured constants, those of Nb₂O₅, SrTa₂O₆, LaLuO₃ and a bismuth borate.", "electronic_dielectric_constant": 2.2, "static_dielectric_constant": 4.29, "mean_born_charges_e": {"B": 2.09, "Mg": 2.0, "O": -1.57, "Si": 3.18}}, "notes_on_the_results": {"caution": ["In this cell, as last relaxed in r²SCAN+rVV10 by our DFT code, boron has only two neighbours within 2 Å at 1 of 12 sites. The learned potential's fast quench often leaves such atoms, which a real glass needn't have. In r²SCAN+rVV10, cells with them typically have a harmonic mode at 1,800 to 2,100 cm⁻¹, which cells without them lack."]}, "run_times": ["r²SCAN+rVV10 relaxation, perturbation theory with a field and Allen–Feldman sums in our DFT code (103 atoms): 382 s on 16 vCPUs (AMD EPYC)."]}